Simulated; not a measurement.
{"formula": "BaMg2Ge2", "space_group": "I4/mmm", "property": "phonon-limited electrical resistivity", "method": {"name": "Harmonic phonons and their coupling to the electrons by linear response in r²SCAN, without spin–orbit coupling, and then the Boltzmann equation, whose result our own script scales to the converged plasma energy", "program": "dft", "known_error": "In our tests it gave 0.35 to 1.6 times the measured resistivities of 37 compounds, and typically 0.85 times."}, "notes": ["The mesh of phonons stands for a supercell 11 Å wide. The electrons' smearing of 0.4 eV, with which the phonons were calculated, can hide a weak charge-density wave. For the sums over the Fermi surface, the phonons and their coupling were interpolated onto a much denser mesh.", "The resistivity that is given without an axis is the inverse of the conductivity's mean over directions, the mean free path is a mean too, and the plasma energy a root mean square.", "In our tests on 20 superconductors, λ in r²SCAN was typically 1.5 times the value inferred from experiment."], "caution": "Some of these results are doubtful; see the notes after them.", "structure": {"cell": {"a": 4.666, "c": 11.353}, "sites": [["Ba", "2a", 0, 0, 0], ["Mg", "4d", 0, 0.5, 0.25], ["Ge", "4e", 0, 0, 0.3839]], "relaxed_in": "r²SCAN", "starting_structure": "a measured one from the Crystallography Open Database"}, "values": {"resistivity_300K_microohm_cm": 66, "resistivity_by_axis_300K_microohm_cm": {"a": 69, "c": 60}, "resistivity_rise_300K_percent_per_K": 0.35, "resistivity_77K_microohm_cm": 12, "resistivity_of_8nm_wire_along_best_of_three_axes_300K_microohm_cm": null, "current_weighted_mean_free_path_300K_nm": 11, "drude_lifetime_300K_fs": 20, "electronic_thermal_conductivity_by_wiedemann_franz_300K_W_per_m_K": 11, "plasma_energy_eV": 1.9, "plasma_energy_by_axis_eV": {"a": 1.9, "c": 1.9}, "root_mean_square_fermi_speed_1e6_m_per_s": 0.47, "states_of_both_spins_at_fermi_level_per_eV_per_atom": 0.16, "electron_phonon_coupling_lambda": 0.22, "transport_electron_phonon_coupling": 0.22, "phonon_energy_below_which_half_of_the_transport_coupling_lies_meV": 11, "phonon_energy_below_which_half_of_the_resistivity_at_77K_lies_meV": 10}, "ground_state": {"method": "r²SCAN", "program": "dft", "energy_above_hull_meV_per_atom": 0, "magnetic_order": "none"}, "notes_on_the_results": {"notes": ["The density of states is averaged over much less than 0.1 eV, and a mean over that range differs from it.", "In μΩ cm, the resistivity is 1207 times the transport coupling, λ_tr, over the square of the plasma energy in eV, times 0.97 for how fully 300 K excites the phonons, and times 0.97 for the rest: the current favours the states that scatter least, and the bands change within kT of the Fermi level. The rise with temperature and the value at 77 K are by Ziman's formula, which at 77 K lay 10 to 80% above the full Boltzmann equation in our tests.", "A square wire 8 nm wide along c, the best of three directions at right angles, would have 116 μΩ cm, if its walls scatter every electron diffusely. That isn't converged, so it isn't among the values.", "The mean free path isn't scaled to the converged plasma energy, and its convergence with the mesh for the Fermi surface wasn't checked. With an eighth of the points on the mesh for the Fermi surface, the resistivity comes out 8% higher, and changes by up to 11% along single directions, and the wire's differs by 27%. That is usually mostly the coarser mesh's own error, and no error bar. The full mesh's density of states is within 3% of the converged one. The phonons' own mesh wasn't refined. The phonons were calculated directly at none of the wavevectors that would double the primitive cell, so an instability there could be missed."]}, "run_times": {"this_property": ["r²SCAN single point, 2 runs (5 atoms): 5 s (75 k-points) and 10 s (864 k-points) on 4 vCPUs (AMD EPYC).", "r²SCAN relaxation (5 atoms, 288 k-points, 3 steps): 10 s on 4 vCPUs (AMD EPYC).", "r²SCAN DFPT electron–phonon coupling with its ground state, Boltzmann resistivity and Eliashberg equations (5 atoms, 243 k-points, 9-point q-mesh, 4,608-point fine k- and q-mesh): 15 min on 16 vCPUs (AMD EPYC).", "Together these used 4.1 vCPU-hours."]}}